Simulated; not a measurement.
{"formula": "VNi12Zn3", "space_group": "P4/mmm", "property": "plasma frequency and Fermi velocity", "method": {"name": "r²SCAN", "program": "The DFT code and BoltzTraP2 26.3.1", "known_error": "In our tests on 28 metals, its plasma frequencies missed the measured ones by 13% in the median and were mostly too high, most of all in the magnets Fe and FeSn, at 1.7 and 2.6 times the measured."}, "notes": ["BoltzTraP2 interpolated the bands from 784 irreducible k-points. The sums over the Fermi surface are at 300 K, without spin–orbit coupling. The plasma frequency is Drude's, unscreened. All electrons are taken to have one mean free path λ, which isn't calculated. Correlations that make electrons heavier are left out.", "These are the figures of the magnetic order that is given, and can change much with that order.", "The remaining notes are on the crystal's structure and ground state.", "r²SCAN can give a metal moments that are too large, or that the real one lacks, and can choose the wrong order."], "values": {"plasma_frequency_eV": 3.28, "rms_fermi_velocity_1e5_m_per_s": 2.82, "resistivity_times_mean_free_path_1e-16_ohm_m2": 15.6, "lowest_plasma_frequency_eV": 2.48, "highest_plasma_frequency_eV": 3.62, "resistivity_times_mean_free_path_along_best_axis_1e-16_ohm_m2": 13.1, "resistivity_times_mean_free_path_along_worst_axis_1e-16_ohm_m2": 25.7, "spin_polarisation_of_current_percent": 18}, "structure": {"cell": {"a": 3.528, "c": 14.087}, "sites": [["V", "1a", 0, 0, 0], ["Ni", "1c", 0.5, 0.5, 0], ["Ni", "1d", 0.5, 0.5, 0.5], ["Ni", "2h", 0.5, 0.5, 0.2485], ["Ni", "4i", 0, 0.5, 0.1217], ["Ni", "4i", 0, 0.5, 0.3741], ["Zn", "1b", 0, 0, 0.5], ["Zn", "2g", 0, 0, 0.2495]], "relaxed_in": "r²SCAN", "starting_structure": "a calculated one from the Alexandria database"}, "ground_state": {"method": "r²SCAN", "program": "dft", "energy_above_hull_meV_per_atom": 11, "magnetic_order": "ferrimagnetic"}, "notes_on_the_results": {"notes": ["The plasma frequency is 3.62 eV in the ab plane and 2.48 along c, with a root mean square of 3.28.", "The resistivity times λ is 13.1 × 10⁻¹⁶ Ω m² in the ab plane and 25.7 along c, with a harmonic mean of 15.6.", "The mean plasma frequency is 2.52 eV for the majority spin and 2.10 eV for the minority spin, which add in squares. In these sums the two spins have 0.09 and 0.48 states per eV and atom, with root-mean-square velocities of 5.36 and 1.97 × 10⁵ m/s. With one relaxation time, the current's spin polarisation is 18%, in favour of the majority spin."]}, "run_times": {"this_property": ["r²SCAN single point with band energies, 12 runs (16 atoms, 1,176 k-points, spin-polarised): from 37 s to 74 s (both of those: bands at 160 k-points) on 16 vCPUs (AMD EPYC), summing to 11 min.", "BoltzTraP2, band interpolation and Boltzmann transport, 4 runs (16 atoms): from 6 s (30 bands, 57 irreducible k-points) to 17 s (31 bands, 784 irreducible k-points) on 4 vCPUs (AMD EPYC), summing to 43 s.", "Together these used 3.0 vCPU-hours."]}}